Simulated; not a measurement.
{"formula": "FeB4", "space_group": "Immm", "property": "phonon-limited electrical resistivity", "method": {"name": "An attempt at harmonic phonons and their coupling to the electrons by linear response in r²SCAN, without spin–orbit coupling", "program": "dft", "known_error": "In our tests, several metals that have been made had an imaginary phonon in PBEsol, and of the 48 that didn't, three had one in r²SCAN."}, "notes": ["The remaining notes are on the crystal's structure and ground state.", "r²SCAN puts the magnetic metals Cr, Fe and Co too low in energy beside many of their compounds, so one that has been made can seem unstable, most of all where that element is among its competing phases."], "caution": "The crystal's structure or ground state is in some doubt; see the notes after the results.", "values": {"resistivity_300K_microohm_cm": null}, "structure": {"cell": {"a": 3.038, "b": 4.515, "c": 5.257}, "sites": [["Fe", "2a", 0, 0, 0], ["B", "8l", 0, 0.2115, 0.3406]], "relaxed_in": "r²SCAN", "starting_structure": "a calculated one from the Alexandria database"}, "ground_state": {"method": "r²SCAN", "program": "dft", "energy_above_hull_meV_per_atom": 40, "magnetic_order": "none"}, "notes_on_the_results": {"notes": ["No value is given. In r²SCAN it has an imaginary harmonic phonon, of 23.4i meV at q = (0.2, 0, 1) in the reciprocal axes of the cell that is given. The crystal may distort, or be held by its atoms' own motion, or the functional may be wrong. In that phonon, B has 100% of the atoms' mean square displacement. That displacement is 58% along b and 42% along c. Of the mean square motion between B and its nearest neighbours (B), 6% is along the bonds and the rest across them.", "The remaining notes are on the crystal's structure and ground state.", "Another structure of this formula, a measured one (COD 1512396) in space group Pnnm, lies 26 meV per atom below the crystal."]}, "run_times": {"this_property": ["r²SCAN single point, 2 runs (5 atoms): 5 s (288 k-points) and 12 s (2,592 k-points) on 4 vCPUs (Intel Xeon).", "r²SCAN relaxation (5 atoms, 1,008 k-points, 4 steps): 11 s on 4 vCPUs (Intel Xeon).", "r²SCAN DFPT electron–phonon coupling with its ground state, Boltzmann resistivity and Eliashberg equations, stopped early after an imaginary phonon (5 atoms, 1,215 k-points, 45-point q-mesh): 2.4 min on 60 vCPUs (Intel Xeon).", "Together these used 2.4 vCPU-hours."]}}